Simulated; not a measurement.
{"formula": "Ba3In4Sn7", "space_group": "C2/m", "property": "plasma frequency and Fermi velocity", "method": {"name": "r²SCAN", "program": "The DFT code and BoltzTraP2 26.3.1", "known_error": "In our tests on 28 metals, its plasma frequencies missed the measured ones by 13% in the median and were mostly too high, most of all in the magnets Fe and FeSn, at 1.7 and 2.6 times the measured."}, "notes": ["BoltzTraP2 interpolated the bands from 2684 irreducible k-points. The sums over the Fermi surface are at 300 K, without spin–orbit coupling. The plasma frequency is Drude's, unscreened. All electrons are taken to have one mean free path λ, which isn't calculated. Correlations that make electrons heavier are left out.", "The remaining notes are on the crystal's structure and ground state.", "r²SCAN puts grey tin, the reference for Sn, about 0.1 eV per atom too far below white tin, the metal (against the real difference in Mehl et al., arXiv:2010.07168). So a metal's formation energy can be about 0.1 eV too high for each Sn atom, as our fit to measured intermetallics also finds, with a wide scatter. That changes its energy above the hull only where elemental Sn is a competing phase."], "values": {"plasma_frequency_eV": 3.39, "rms_fermi_velocity_1e5_m_per_s": 6.3, "resistivity_times_mean_free_path_1e-16_ohm_m2": 29.4, "lowest_plasma_frequency_eV": 1.98, "highest_plasma_frequency_eV": 4.04, "resistivity_times_mean_free_path_along_best_axis_1e-16_ohm_m2": 22.8, "resistivity_times_mean_free_path_along_worst_axis_1e-16_ohm_m2": 66.1}, "structure": {"cell": {"a": 19.12, "b": 5.074, "c": 10.997, "beta": 124.97}, "sites": [["Ba", "2a", 0, 0, 0], ["Ba", "4i", 0.3196, 0, 0.319], ["In", "4i", 0.1437, 0, 0.4184], ["In", "4i", 0.328, 0, 0.9644], ["Sn", "2c", 0, 0, 0.5], ["Sn", "4i", 0.1405, 0, 0.8696], ["Sn", "4i", 0.3304, 0, 0.7], ["Sn", "4i", 0.5003, 0, 0.2762]], "relaxed_in": "r²SCAN", "starting_structure": "a calculated one from the Alexandria database"}, "ground_state": {"method": "r²SCAN", "program": "dft", "energy_above_hull_meV_per_atom": 73, "magnetic_order": "none"}, "notes_on_the_results": {"notes": ["The plasma frequency is 4.04 eV normal to the bc plane, 3.79 along b and 1.98 along c, with a root mean square of 3.39. On their own k-mesh, these sums have 0.35 states per eV and atom at the Fermi level.", "The resistivity times λ is 22.8 × 10⁻¹⁶ Ω m² normal to the bc plane, 23.2 along b and 66.1 along c, with a harmonic mean of 29.4."]}, "run_times": {"this_property": ["r²SCAN single point with band energies, 10 runs (14 atoms, 120 k-points): from 16 s (bands at 55 k-points) to 2.0 min (bands at 1,342 k-points) on 16 vCPUs (AMD EPYC), summing to 8.8 min.", "BoltzTraP2, band interpolation and Boltzmann transport, 5 runs (14 atoms, 8 bands): from 3 s (55 irreducible k-points) to 43 s (2,684 irreducible k-points) on 4 vCPUs (AMD EPYC), summing to 62 s.", "Together these used 2.4 vCPU-hours."]}}